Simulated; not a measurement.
{"formula": "C24H38N8O8", "space_group": "P-1", "property": "refractive index and optical absorption", "method": {"name": "r²SCAN+rVV10 by independent particles, moved to HSE06's gap, without excitons, local fields, phonons or spin–orbit coupling", "program": "dft", "known_error": "In our tests on three crystals of molecules or rare-gas atoms the refractive index was 6 to 9% too high, partly because their relaxed cells are denser than the measured ones."}, "notes": ["Local fields, which are strong in a molecule or a molecular ion, would lower the index most along its bonds, and can halve the birefringence, though they hardly changed a carbonate's.", "The onsets rest on HSE06's gap, which is too narrow in such crystals, and leave out excitons, which lower a real edge and so take back much of that error, or reverse it. In our two tests, that gap lay 0.3 and 0.4 eV above the measured edge of absorption.", "Coordinates of k are in the reciprocal axes of the conventional cell.", "The remaining notes are on the crystal's structure and ground state.", "In a crystal of molecules, the gap in r²SCAN+rVV10 was typically 35 to 45% narrower than by G₀W₀ in our tests."], "structure": {"cell": {"a": 6.511, "b": 10.275, "c": 11.253, "alpha": 70.76, "beta": 77.26, "gamma": 77.07}, "sites": [["C", "2i", 0.0087, 0.0614, 0.3684], ["C", "2i", 0.016, 0.1323, 0.2278], ["C", "2i", 0.1758, 0.9871, 0.5567], ["C", "2i", 0.1844, 0.0479, 0.4263], ["C", "2i", 0.1719, 0.8247, 0.1557], ["C", "2i", 0.2066, 0.6808, 0.1468], ["C", "2i", 0.2414, 0.6508, 0.5351], ["C", "2i", 0.2594, 0.5966, 0.6615], ["C", "2i", 0.2354, 0.5039, 0.0701], ["C", "2i", 0.2558, 0.4509, 0.1956], ["C", "2i", 0.2604, 0.4276, 0.5813], ["C", "2i", 0.2623, 0.2857, 0.575], ["H", "2i", 0.001, 0.8656, 0.1699], ["H", "2i", 0.0999, 0.2645, 0.5902], ["H", "2i", 0.1792, 0.7209, 0.9547], ["H", "2i", 0.2303, 0.7584, 0.4771], ["H", "2i", 0.2476, 0.8929, 0.0682], ["H", "2i", 0.2664, 0.6451, 0.7317], ["H", "2i", 0.2541, 0.2137, 0.9983], ["H", "2i", 0.2422, 0.4521, 0], ["H", "2i", 0.2417, 0.5559, 0.3388], ["H", "2i", 0.2406, 0.8261, 0.2351], ["H", "2i", 0.2832, 0.3802, 0.7759], ["H", "2i", 0.2786, 0.3443, 0.2547], ["H", "2i", 0.3117, 0.9766, 0.602], ["H", "2i", 0.3271, 0.0857, 0.3676], ["H", "2i", 0.3546, 0.1491, 0.8858], ["H", "2i", 0.3479, 0.2056, 0.6465], ["H", "2i", 0.3267, 0.9501, 0.8195], ["H", "2i", 0.3391, 0.277, 0.481], ["H", "2i", 0.4369, 0.0552, 0.1703], ["O", "2i", 0.1561, 0.8415, 0.8167], ["O", "2i", 0.1906, 0.1648, 0.1627], ["O", "2i", 0.3136, 0.2375, 0.9072], ["O", "2i", 0.4244, 1.0061, 0.826], ["N", "2i", 0.2054, 0.647, 0.0421], ["N", "2i", 0.2425, 0.5449, 0.4859], ["N", "2i", 0.238, 0.5625, 0.2411], ["N", "2i", 0.2713, 0.455, 0.6889]], "relaxed_in": "r²SCAN+rVV10", "starting_structure": "a measured one from the Crystallography Open Database"}, "values": {"refractive_index_at_long_wavelengths": 1.67, "electronic_permittivity": 2.78, "refractive_index_at_589_nm": 1.7, "refractive_index_at_589_nm_by_polarisation": {"at 28° from a": 1.6, "at 12° from b": 1.7, "at 24° from c": 1.8}, "birefringence_at_long_wavelengths": 0.18, "birefringence_at_589_nm": 0.198, "abbe_number": 29, "onset_of_direct_absorption_at_1_per_μm_eV": 3.51, "onset_above_band_gap_eV": 0.09, "onset_of_direct_absorption_at_10_per_μm_eV": 4.95, "direct_absorption_at_589_nm_per_μm": 0, "efficiency_of_an_ideal_solar_cell_0.5_μm_thick_by_direct_absorption_percent": 0.6}, "ground_state": {"method": "r²SCAN+rVV10", "program": "dft", "energy_above_hull_meV_per_atom": 127, "magnetic_order": "none"}, "notes_on_the_results": {"notes": ["Every transition is moved up by 0.78 eV, which makes the least direct gap 3.51 eV, as in HSE06. The band gap in HSE06 is 3.42 eV, and without phonons nothing is absorbed between the two.", "The transition across r²SCAN+rVV10's least direct gap, at a point near k = (0.22, 0.29, −0.02), is weak: its Kane energy 2|p|²/m is 0.07 eV, as a mean over polarisations. The first transition at that point whose mean Kane energy is 1 eV or more lies 1.63 eV higher.", "Some polarisation reaches 1 per μm at 3.51 eV, and each has done so by 4.69 eV. But they don't all reach it at once until 5.31 eV.", "Up to 11 eV, the mean ε₂, smoothed by 0.1 eV, has 5 peaks, of which the lowest in energy and the most prominent are 2.2 at 5.1 eV, 3.6 at 6.2 eV, 1.3 at 7.5 eV and 2.3 at 8.2 eV.", "The remaining notes are on the crystal's structure and ground state.", "Its volume ends 8% smaller than in the measured structure from which it began. The calculation leaves out thermal and zero-point expansion."]}, "run_times": {"this_property": ["HSE06 single point with band energies (78 atoms, 18 k-points, bands at 7 k-points): 47 s on 32 vCPUs (AMD EPYC).", "r²SCAN+rVV10 single point with independent-particle optics (78 atoms, 30 k-points, 286 bands, k·p interpolation between the k-points): 54 s on 16 vCPUs (AMD EPYC).", "r²SCAN+rVV10 single point with independent-particle optics (78 atoms, 30 k-points, 1 k-point for the optics, 106 empty bands): 33 s on 16 vCPUs (AMD EPYC).", "Together these used 48 vCPU-minutes."]}}